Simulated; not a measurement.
{"formula": "Sc4NiPd2Ag", "space_group": "R-3m", "property": "plasma frequency and Fermi velocity", "method": {"name": "r²SCAN", "program": "The DFT code and BoltzTraP2 26.3.1", "known_error": "In our tests on 28 metals, its plasma frequencies missed the measured ones by 13% in the median and were mostly too high, most of all in the magnets Fe and FeSn, at 1.7 and 2.6 times the measured."}, "notes": ["BoltzTraP2 interpolated the bands from 2891 irreducible k-points. The sums over the Fermi surface are at 300 K, without spin–orbit coupling. The plasma frequency is Drude's, unscreened. All electrons are taken to have one mean free path λ, which isn't calculated. Correlations that make electrons heavier are left out."], "structure": {"cell": {"a": 4.656, "c": 22.798}, "sites": [["Sc", "6c", 0, 0, 0.1194], ["Sc", "6c", 0, 0, 0.3704], ["Ni", "3a", 0, 0, 0], ["Pd", "6c", 0, 0, 0.2493], ["Ag", "3b", 0, 0, 0.5]], "relaxed_in": "r²SCAN", "starting_structure": "a calculated one from the Alexandria database"}, "values": {"plasma_frequency_eV": 5.24, "rms_fermi_velocity_1e5_m_per_s": 5.3, "resistivity_times_mean_free_path_1e-16_ohm_m2": 10.0, "lowest_plasma_frequency_eV": 5.07, "highest_plasma_frequency_eV": 5.32, "resistivity_times_mean_free_path_along_best_axis_1e-16_ohm_m2": 9.71, "resistivity_times_mean_free_path_along_worst_axis_1e-16_ohm_m2": 10.8}, "ground_state": {"method": "r²SCAN", "program": "dft", "energy_above_hull_meV_per_atom": 15, "magnetic_order": "none"}, "notes_on_the_results": {"notes": ["The plasma frequency is 5.32 eV in the ab plane and 5.07 along c, with a root mean square of 5.24. On their own k-mesh, these sums have 0.67 states per eV and atom at the Fermi level.", "The resistivity times λ is 9.71 × 10⁻¹⁶ Ω m² in the ab plane and 10.8 along c, with a harmonic mean of 10.0."]}, "run_times": {"this_property": ["r²SCAN single point with band energies, 2 runs (8 atoms, 338 k-points): 14 s (bands at 58 k-points) and 20 s (bands at 144 k-points) on 4 vCPUs (AMD EPYC).", "r²SCAN single point with band energies, 8 runs (8 atoms, 338 k-points): from 12 s (bands at 320 k-points) to 33 s (bands at 1,445 k-points) on 16 vCPUs (AMD EPYC), summing to 2.7 min.", "BoltzTraP2, band interpolation and Boltzmann transport, 5 runs (8 atoms): from 8 s (5 bands, 58 irreducible k-points) to 76 s (6 bands, 2,891 irreducible k-points) on 4 vCPUs (AMD EPYC), summing to 1.9 min.", "Together these used 53 vCPU-minutes."]}}